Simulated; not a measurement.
{"formula": "Ni12Sn3Ge", "space_group": "P4/mmm", "property": "orbital make-up of the electronic states", "method": {"name": "r²SCAN, with Löwdin's projections of the states", "program": "our DFT code", "known_error": "In our tests on 61 crystals, our DFT code and VASP agreed within 0.05 eV on a centre and 1 point on a share nine times in ten, but another choice of orbitals often changes a share by 10 to 60% of itself, and typically moves a centre by 0.1 eV, or by 0.3 for an early metal's d and 0.7 for a metal's p."}, "notes": ["Our DFT code projects the states on free atoms' orbitals, made orthogonal by Löwdin's method, and our own script averages over energy, so counts and shares are approximate.", "A shell's centre is the mean energy of the middle 80% of its filled states, over all its element's atoms, and its marks are the means around their 10% and 90% points. Its count includes its share of the bonds, so a formally empty shell has one too.", "Energies are from the Fermi level, and states are counted down to −12 eV, or −17 for Sn 5s, Sn 5p, Ge 4s and Ge 4p. A shell may have gaps between its marks, so its centre is a mean and needn't be a level. Weight in a distant band can pull a mark far out, and the centre too.", "Densities of states are of both spins, and are converged to about 5%, except beside narrow peaks and in dips. Those at the Fermi level are averaged over about 0.1 eV, so beside a steep edge they take in its tail.", "The rest of the states lies in shells that aren't named, such as most elements' outer s, or in no orbital, as between the atoms. Most metals' empty p shells aren't projected on, so their neighbours' counts and shares take in part of that weight.", "These states are calculated without spin–orbit coupling, which would split Sn 5p."], "caution": "The crystal's structure or ground state is in some doubt; see the notes after the results.", "values": {"filled_shells": {"Ni 3d": {"electrons_per_atom": 8.9, "centre_eV": -1.83, "lower_mark_eV": -3.6, "upper_mark_eV": -0.6}, "Sn 5s": {"electrons_per_atom": 1.5, "centre_eV": -8.55, "lower_mark_eV": -10.7, "upper_mark_eV": -2.9}, "Sn 5p": {"electrons_per_atom": 2.9, "centre_eV": -4.6, "lower_mark_eV": -7.3, "upper_mark_eV": -2.2}, "Ge 4s": {"electrons_per_atom": 1.5, "centre_eV": -9.75, "lower_mark_eV": -11.6, "upper_mark_eV": -3.4}, "Ge 4p": {"electrons_per_atom": 3.0, "centre_eV": -4.89, "lower_mark_eV": -7.1, "upper_mark_eV": -2.4}}, "states_at_the_fermi_level_per_eV_per_atom": 0.43, "mean_states_per_eV_per_atom_in_ranges_from_the_fermi_level": {"−1.5 to 0 eV": 2.18, "−0.3 to 0 eV": 0.86, "0 to 0.3 eV": 0.29, "0 to 1.5 eV": 0.43}, "shares_at_the_fermi_level_percent": {"Ni 3d": 94, "Sn 5p": 3, "Ge 4p": 1, "the rest": 2}, "states_at_the_fermi_level_per_eV_per_atom_of_its_element": {"Ni 3d": 0.54, "Sn 5s": 0.006, "Sn 5p": 0.069, "Ge 4s": 0.001, "Ge 4p": 0.072}}, "structure": {"cell": {"a": 3.658, "c": 14.547}, "sites": [["Ni", "1a", 0, 0, 0], ["Ni", "1b", 0, 0, 0.5], ["Ni", "2g", 0, 0, 0.2561], ["Ni", "4i", 0, 0.5, 0.1279], ["Ni", "4i", 0, 0.5, 0.3849], ["Sn", "1c", 0.5, 0.5, 0], ["Sn", "2h", 0.5, 0.5, 0.2554], ["Ge", "1d", 0.5, 0.5, 0.5]], "relaxed_in": "r²SCAN", "starting_structure": "a calculated one from the Alexandria database"}, "ground_state": {"method": "r²SCAN", "program": "our DFT code", "energy_above_hull_meV_per_atom": 9, "magnetic_order": "ferromagnetic", "kind_of_order_is_decided_in_this_method": false}, "notes_on_the_results": {"notes": ["Within 1.5 eV of the Fermi level the density of states, per eV and atom and averaged over about 0.1 eV, is highest (4.01) at −1.20 eV. It stays above half of that from −1.48 to −0.68 eV. Within 1.5 eV of the Fermi level it is lowest (0.25) at +0.20 eV.", "The remaining notes are on the crystal's structure and ground state.", "The magnetic order is undecided, since the lowest states are too close to rank with confidence. DFT often gives a metal weak moments that the real one lacks, so this one's may not be real."]}, "run_times": {"this_property": ["Our DFT code, r²SCAN single point with density of states (16 atoms, 300 k-points, 1,620-point k-mesh for the density of states, spin-polarised): 2.1 min on 16 vCPUs (Intel Xeon)."]}}